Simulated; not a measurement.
{"series": "Core levels of the products of the adsorption of the methylaluminium chlorides on hydroxylated wurtzite ZnO(0001), with 5.6 bridging OH per nm²", "what_changes": "the number of Cl", "about": "These values are gathered from the members' own records, and the series may have further members that aren't given here. A pair of members is compared in the methods that have both. The methods disagree on it if two put it in opposite orders, each by more than any stated margin, and it's otherwise too close to tell if one is within that margin. Signs are counted likewise. A percentage is null where the mean size is within the margin. Agreement between methods doesn't show that they're right.", "quantities": [{"quantity": "Al 2p3/2 binding energy from the clean face's vacuum level, in eV", "methods_and_checks": ["Plane-wave PAW DFT in VASP 6.6.1, as the difference of total energies with and without a core hole, corrected on a surface for the hole's periodic images. Each functional takes the same structure, which r²SCAN+rVV10 in our DFT code relaxed, mostly from a learned potential's proposal. Each element's binding energies are tied to one measured line, so the functionals' agreement on their size shows little, and it's their changes between members that test them. The runs have a frozen core, and on our test molecules r²SCAN's 2p shifts of Al, Si, P and S were on average 6 to 7% larger than all-electron PySCF's, by up to 0.6 eV, and some metals' were off by as large a share or more. A small shift whose initial- and final-state parts nearly cancel can be off by a larger one. A member with unlike atoms of an element gives the sort that its note names. Unless the quantity names an element, that atom can be of another element from one member to the next, as the one that binds comes first. Outside metals each face has its own zero, its vacuum level, so a change of binding energy between faces includes that of their potentials, and spectra wouldn't show it as it stands. Members can differ in their site and coverage, and their own records have the known errors."], "members": [{"member": "AlMe3", "note": "2p3/2 of Al in C2H6Al, bonded to 2 C, and to 2 O of the surface; its own record has a doubt; its sort is unchecked against measurements", "r²SCAN": 76.11, "HSE06": 76.0, "PBEsol": 76.05}, {"member": "AlMe2Cl", "note": "2p3/2 of Al in C2H6Al, bonded to 2 C, and to 2 O of the surface; its own record has a doubt; its sort is unchecked against measurements", "r²SCAN": 75.95, "HSE06": 75.83, "PBEsol": 75.87}, {"member": "AlCl3", "note": "2p3/2 of Al in AlCl2, bonded to 2 Cl, and to 2 O of the surface; its own record has a doubt; its sort is unchecked against measurements", "r²SCAN": 77.92, "HSE06": 77.85, "PBEsol": 77.69}], "agreement": {"margin": 0.1, "all methods": {"on_each_member's_sign": {"agree": 3, "disagree": 0}, "on_each_pair's_order": {"agree": 3, "disagree": 0}}, "HSE06 against r²SCAN": {"on_each_member's_sign": {"agree": 3, "disagree": 0}, "on_each_pair's_order": {"agree": 3, "disagree": 0}, "mean_difference": -0.1, "mean_absolute_difference_as_percent_of_the_mean_size": 0.1, "mean_absolute_difference_in_changes_between_members_as_percent_of_their_mean_size": 2.5}, "PBEsol against r²SCAN": {"on_each_member's_sign": {"agree": 3, "disagree": 0}, "on_each_pair's_order": {"agree": 3, "disagree": 0}, "mean_difference": -0.123, "mean_absolute_difference_as_percent_of_the_mean_size": 0.2, "mean_absolute_difference_in_changes_between_members_as_percent_of_their_mean_size": 8.6}}}, {"quantity": "shift of the named atom's line from the free molecule's, in eV", "methods_and_checks": ["Plane-wave PAW DFT in VASP 6.6.1, as the difference of total energies with and without a core hole, corrected on a surface for the hole's periodic images. Each functional takes the same structure, which r²SCAN+rVV10 in our DFT code relaxed, mostly from a learned potential's proposal. Each element's binding energies are tied to one measured line, so the functionals' agreement on their size shows little, and it's their changes between members that test them. The runs have a frozen core, and on our test molecules r²SCAN's 2p shifts of Al, Si, P and S were on average 6 to 7% larger than all-electron PySCF's, by up to 0.6 eV, and some metals' were off by as large a share or more. A small shift whose initial- and final-state parts nearly cancel can be off by a larger one. A member with unlike atoms of an element gives the sort that its note names. Unless the quantity names an element, that atom can be of another element from one member to the next, as the one that binds comes first. Outside metals each face has its own zero, its vacuum level, so a change of binding energy between faces includes that of their potentials, and spectra wouldn't show it as it stands. Members can differ in their site and coverage, and their own records have the known errors."], "members": [{"member": "AlMe3", "note": "2p3/2 of Al in C2H6Al, bonded to 2 C, and to 2 O of the surface; counted from free AlMe3's Al bonded to 3 C; its own record has a doubt; its sort is unchecked against measurements", "r²SCAN": -3.23, "HSE06": -3.3, "PBEsol": -3.27}, {"member": "AlMe2Cl", "note": "2p3/2 of Al in C2H6Al, bonded to 2 C, and to 2 O of the surface; counted from free AlMe2Cl's Al bonded to 2 C and Cl; its own record has a doubt; its sort is unchecked against measurements", "r²SCAN": -4.51, "HSE06": -4.6, "PBEsol": -4.5}, {"member": "AlCl3", "note": "2p3/2 of Al in AlCl2, bonded to 2 Cl, and to 2 O of the surface; counted from free AlCl3's Al bonded to 3 Cl; its own record has a doubt; its sort is unchecked against measurements", "r²SCAN": -4.72, "HSE06": -4.78, "PBEsol": -4.71}], "agreement": {"margin": 0.1, "all methods": {"on_each_member's_sign": {"agree": 3, "disagree": 0}, "on_each_pair's_order": {"agree": 3, "disagree": 0}}, "HSE06 against r²SCAN": {"on_each_member's_sign": {"agree": 3, "disagree": 0}, "on_each_pair's_order": {"agree": 3, "disagree": 0}, "mean_difference": -0.0733, "mean_absolute_difference_as_percent_of_the_mean_size": 1.8, "mean_absolute_difference_in_changes_between_members_as_percent_of_their_mean_size": 2.0}, "PBEsol against r²SCAN": {"on_each_member's_sign": {"agree": 3, "disagree": 0}, "on_each_pair's_order": {"agree": 3, "disagree": 0}, "mean_difference": -0.00667, "mean_absolute_difference_as_percent_of_the_mean_size": 0.5, "mean_absolute_difference_in_changes_between_members_as_percent_of_their_mean_size": 3.4}}}, {"quantity": "C 1s binding energy from the clean face's vacuum level, in eV", "methods_and_checks": ["Plane-wave PAW DFT in VASP 6.6.1, as the difference of total energies with and without a core hole, corrected on a surface for the hole's periodic images. Each functional takes the same structure, which r²SCAN+rVV10 in our DFT code relaxed, mostly from a learned potential's proposal. Each element's binding energies are tied to one measured line, so the functionals' agreement on their size shows little, and it's their changes between members that test them. The runs have a frozen core, and on our test molecules r²SCAN's 2p shifts of Al, Si, P and S were on average 6 to 7% larger than all-electron PySCF's, by up to 0.6 eV, and some metals' were off by as large a share or more. A small shift whose initial- and final-state parts nearly cancel can be off by a larger one. A member with unlike atoms of an element gives the sort that its note names. Unless the quantity names an element, that atom can be of another element from one member to the next, as the one that binds comes first. Outside metals each face has its own zero, its vacuum level, so a change of binding energy between faces includes that of their potentials, and spectra wouldn't show it as it stands. Members can differ in their site and coverage, and their own records have the known errors."], "members": [{"member": "AlMe3", "note": "1s of C in CH3, bonded to 3 H, and to Zn of the surface; its own record has a doubt; its sort is unchecked against measurements", "r²SCAN": 286.4, "HSE06": 286.33, "PBEsol": 286.56}, {"member": "AlMe2Cl", "note": "1s of C in C2H6Al, bonded to 3 H and Al; the mean of 1 at 286.30 and 1 at 286.61 in r²SCAN; its own record has a doubt; its sort is unchecked against measurements", "r²SCAN": 286.46, "HSE06": 286.46, "PBEsol": 286.55}], "agreement": {"margin": 0.1, "all methods": {"on_each_member's_sign": {"agree": 2, "disagree": 0}, "on_each_pair's_order": {"agree": 0, "disagree": 0, "too_close_to_tell": 1}}, "HSE06 against r²SCAN": {"on_each_member's_sign": {"agree": 2, "disagree": 0}, "on_each_pair's_order": {"agree": 0, "disagree": 0, "too_close_to_tell": 1}, "mean_difference": -0.035, "mean_absolute_difference_as_percent_of_the_mean_size": 0.0, "mean_absolute_difference_in_changes_between_members_as_percent_of_their_mean_size": null}, "PBEsol against r²SCAN": {"on_each_member's_sign": {"agree": 2, "disagree": 0}, "on_each_pair's_order": {"agree": 0, "disagree": 0, "too_close_to_tell": 1}, "mean_difference": 0.125, "mean_absolute_difference_as_percent_of_the_mean_size": 0.0, "mean_absolute_difference_in_changes_between_members_as_percent_of_their_mean_size": null}}}, {"quantity": "shift from the substrate's own line, of a surface atom that the species has changed, in eV", "methods_and_checks": ["Plane-wave PAW DFT in VASP 6.6.1, as the difference of total energies with and without a core hole, corrected on a surface for the hole's periodic images. Each functional takes the same structure, which r²SCAN+rVV10 in our DFT code relaxed, mostly from a learned potential's proposal. Each element's binding energies are tied to one measured line, so the functionals' agreement on their size shows little, and it's their changes between members that test them. The runs have a frozen core, and on our test molecules r²SCAN's 2p shifts of Al, Si, P and S were on average 6 to 7% larger than all-electron PySCF's, by up to 0.6 eV, and some metals' were off by as large a share or more. A small shift whose initial- and final-state parts nearly cancel can be off by a larger one. A member with unlike atoms of an element gives the sort that its note names. Unless the quantity names an element, that atom can be of another element from one member to the next, as the one that binds comes first. Outside metals each face has its own zero, its vacuum level, so a change of binding energy between faces includes that of their potentials, and spectra wouldn't show it as it stands. Members can differ in their site and coverage, and their own records have the known errors."], "members": [{"member": "AlMe3", "note": "2p3/2 of surface Zn bonded to 3 O, and to C of the species; its own record has a doubt; its sort is unchecked against measurements. Its polar slab has a field that, by a PBEsol test of one ending, lowers the top's lines against the substrate's own by roughly 0.2 eV, which can be most of a shift.", "r²SCAN": -0.31, "HSE06": -0.34, "PBEsol": -0.29}, {"member": "AlMe2Cl", "note": "2p3/2 of surface Zn bonded to 3 O, and to Cl of the species; its own record has a doubt; its sort is unchecked against measurements. Its polar slab has a field that, by a PBEsol test of one ending, lowers the top's lines against the substrate's own by roughly 0.2 eV, which can be most of a shift.", "r²SCAN": 0.44, "HSE06": 0.47, "PBEsol": 0.37}, {"member": "AlCl3", "note": "2p3/2 of surface Zn bonded to 3 O, and to Cl of the species; its own record has a doubt; its sort is unchecked against measurements. Its polar slab has a field that, by a PBEsol test of one ending, lowers the top's lines against the substrate's own by roughly 0.2 eV, which can be most of a shift.", "r²SCAN": 0.43, "HSE06": 0.45, "PBEsol": 0.37}], "agreement": {"margin": 0.1, "all methods": {"on_each_member's_sign": {"agree": 3, "disagree": 0}, "on_each_pair's_order": {"agree": 2, "disagree": 0, "too_close_to_tell": 1}}, "HSE06 against r²SCAN": {"on_each_member's_sign": {"agree": 3, "disagree": 0}, "on_each_pair's_order": {"agree": 2, "disagree": 0, "too_close_to_tell": 1}, "mean_difference": 0.00667, "mean_absolute_difference_as_percent_of_the_mean_size": 6.8, "mean_absolute_difference_in_changes_between_members_as_percent_of_their_mean_size": 8.0}, "PBEsol against r²SCAN": {"on_each_member's_sign": {"agree": 3, "disagree": 0}, "on_each_pair's_order": {"agree": 2, "disagree": 0, "too_close_to_tell": 1}, "mean_difference": -0.0367, "mean_absolute_difference_as_percent_of_the_mean_size": 12.7, "mean_absolute_difference_in_changes_between_members_as_percent_of_their_mean_size": 12.0}}}, {"quantity": "Cl 2p3/2 binding energy from the clean face's vacuum level, in eV", "methods_and_checks": ["Plane-wave PAW DFT in VASP 6.6.1, as the difference of total energies with and without a core hole, corrected on a surface for the hole's periodic images. Each functional takes the same structure, which r²SCAN+rVV10 in our DFT code relaxed, mostly from a learned potential's proposal. Each element's binding energies are tied to one measured line, so the functionals' agreement on their size shows little, and it's their changes between members that test them. The runs have a frozen core, and on our test molecules r²SCAN's 2p shifts of Al, Si, P and S were on average 6 to 7% larger than all-electron PySCF's, by up to 0.6 eV, and some metals' were off by as large a share or more. A small shift whose initial- and final-state parts nearly cancel can be off by a larger one. A member with unlike atoms of an element gives the sort that its note names. Unless the quantity names an element, that atom can be of another element from one member to the next, as the one that binds comes first. Outside metals each face has its own zero, its vacuum level, so a change of binding energy between faces includes that of their potentials, and spectra wouldn't show it as it stands. Members can differ in their site and coverage, and their own records have the known errors."], "members": [{"member": "AlMe2Cl", "note": "2p3/2 of Cl, bonded to Zn of the surface; its own record has a doubt; its sort is unchecked against measurements", "r²SCAN": 201.56, "HSE06": 201.49, "PBEsol": 201.64}, {"member": "AlCl3", "note": "2p3/2 of Cl, bonded to Zn of the surface; its own record has a doubt; its sort is unchecked against measurements", "r²SCAN": 201.52, "HSE06": 201.45, "PBEsol": 201.6}], "agreement": {"margin": 0.1, "all methods": {"on_each_member's_sign": {"agree": 2, "disagree": 0}, "on_each_pair's_order": {"agree": 0, "disagree": 0, "too_close_to_tell": 1}}, "HSE06 against r²SCAN": {"on_each_member's_sign": {"agree": 2, "disagree": 0}, "on_each_pair's_order": {"agree": 0, "disagree": 0, "too_close_to_tell": 1}, "mean_difference": -0.07, "mean_absolute_difference_as_percent_of_the_mean_size": 0.0, "mean_absolute_difference_in_changes_between_members_as_percent_of_their_mean_size": null}, "PBEsol against r²SCAN": {"on_each_member's_sign": {"agree": 2, "disagree": 0}, "on_each_pair's_order": {"agree": 0, "disagree": 0, "too_close_to_tell": 1}, "mean_difference": 0.08, "mean_absolute_difference_as_percent_of_the_mean_size": 0.0, "mean_absolute_difference_in_changes_between_members_as_percent_of_their_mean_size": null}}}]}